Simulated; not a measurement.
{"formula": "V2AlC", "space_group": "P6_3/mmc", "property": "relaxed structure and ground state", "method": {"name": "r²SCAN-L", "program": "VASP 6.6.1", "in_general": "The crystal is relaxed with density functional theory in VASP, a plane-wave PAW code, using r²SCAN-L, a meta-GGA functional that takes the density's Laplacian in place of the orbitals' kinetic energy, with spin. DFT starts from a learned potential's guess (PET-MAD or PET-OMat) where that lies near the starting structure, and from the starting structure too where the guess goes far. A few collinear magnetic orders are tried wherever a moment survives, and the relaxation keeps the starting symmetry unless such an order lowers it. All this is at 0 K, for perfectly ordered crystals, without zero-point energy, spin–orbit coupling, a Hubbard U or long-range dispersion forces. VASP gives the energies, forces and stresses, and our own optimiser moves the atoms and the cell, with the stress corrected for the finite cutoff. With moments it converges badly in VASP at these settings. In our tests on 16 small magnets a tenth of its runs failed, and only four crystals had a result after four or more hours on 16 CPUs. Four elements that it doesn't take here converged in it to energies that seem too low by over 0.1 eV per atom, and a compound could do the same.", "caveats": ["In our tests this functional took one or more elements, which it isn't run on, to energies that seem too low by over 0.1 eV per atom. A compound could do the same."]}, "caution": "Some of these results are doubtful; see the notes after them.", "values": {"volume_Å3_per_atom": 11.84, "density_g_per_cm3": 4.94, "formation_energy_eV_per_atom": -0.55, "band_gap_eV": 0.0, "magnetic_order": "none"}, "structure": {"cell": {"a": 2.889, "c": 13.105}, "sites": [["V", "4f", "1/3", "2/3", 0.5864], ["Al", "2c", "1/3", "2/3", 0.25], ["C", "2a", 0, 0, 0]], "relaxed_in": "r²SCAN-L", "starting_structure": "a calculated one from the Materials Project", "before_relaxation": {"space_group": "P6_3/mmc", "cell": {"a": 2.888, "c": 13.105}, "sites": [["V", "4f", "1/3", "2/3", 0.5864], ["Al", "2c", "1/3", "2/3", 0.25], ["C", "2a", 0, 0, 0]]}}, "notes_on_the_results": {"notes": ["Relaxed V₂AlC: space group P6_3/mmc, 8 atoms in the primitive cell, 11.84 Å³ per atom, 4.94 g/cm³", "Neighbours: V has 3 C at 2.02 Å, 3 Al at 2.72 Å and 9 V (3 at 2.81 and 6 at 2.89 Å). Al has 6 V at 2.72 Å and 6 Al at 2.89 Å [anticuboctahedron]. C has 6 V at 2.02 Å [CV₆ octahedron].", "Formation energy: −0.550 eV per atom, from bcc V (space group Im-3m), fcc Al (space group Fm-3m) and graphite (space group P6_3/mmc).", "Magnetism: no moments. No lower state came from starting with parallel or opposed spins. But a rougher run with a net moment of 1 μB held in the primitive cell lay 23 meV per atom lower, so a state with moments probably lies lower. The largest moment on an atom in the run that had moments, 0.20 μB, counts as the crystal's, although the results here are for the state without any.", "Band gap (r²SCAN-L): none, so it is a metal. The density of states at the Fermi level, averaged over about 0.1 eV, is 0.62 per eV per atom."], "on_the_method": {"caveats": ["Magnetism: no moments. No lower state came from starting with parallel or opposed spins. But a rougher run with a net moment of 1 μB held in the primitive cell lay 23 meV per atom lower, so a state with moments probably lies lower."]}}, "run_times": {"this_calculation": ["VASP, r²SCAN-L single point, 10 runs (8 atoms): from 2.0 min (432 k-points, light settings) to 59 min (363 k-points, spin-polarised, light settings) on 4 vCPUs (AMD EPYC), summing to 97 min.", "VASP, r²SCAN-L single point, 2 runs (16 atoms, 216 k-points, spin-polarised, light settings): 7.9 to 20 min each on 16 vCPUs.", "The learned potential PET-OMat, finite-difference Hessian to precondition DFT's relaxation, 2 runs (8 atoms): 10 to 11 s each on 4 vCPUs (AMD EPYC).", "VASP, r²SCAN-L relaxation, 2 runs (8 atoms): 4.2 min (588 k-points, 3 steps) and 7.4 min (300 k-points, 4 steps) on 16 vCPUs.", "VASP, r²SCAN-L single point with band energies (8 atoms, 588 k-points, bands at 111 k-points): 3.4 min on 16 vCPUs (AMD EPYC).", "Together these used 18 vCPU-hours."]}}